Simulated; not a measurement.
{"formula": "Mg2Pt", "space_group": "Pnma", "property": "orbital make-up of the electronic states", "method": {"name": "r²SCAN, with Löwdin's projections of the states", "program": "our DFT code", "known_error": "In our tests on 61 crystals, our DFT code and VASP agreed within 0.05 eV on a centre and 1 point on a share nine times in ten, but another choice of orbitals often changes a share by 10 to 60% of itself, and typically moves a centre by 0.1 eV, or by 0.3 for an early metal's d and 0.7 for a metal's p."}, "notes": ["Our DFT code projects the states on free atoms' orbitals, made orthogonal by Löwdin's method, and our own script averages over energy, so counts and shares are approximate.", "A shell's centre is the mean energy of the middle 80% of its filled states, over all its element's atoms, and its marks are the means around their 10% and 90% points. Its count includes its share of the bonds, so a formally empty shell has one too.", "Energies are from the Fermi level, and states are counted down to −12 eV. A shell may have gaps between its marks, so its centre is a mean and needn't be a level. Weight in a distant band can pull a mark far out, and the centre too.", "Densities of states are of both spins, and are converged to about 5%, except beside narrow peaks and in dips. Those at the Fermi level are averaged over about 0.1 eV, so beside a steep edge they take in its tail.", "These states are calculated without spin–orbit coupling, which would split Pt 5d."], "caution": "Some of these results are doubtful; see the notes after them.", "structure": {"cell": {"a": 6.546, "b": 4.072, "c": 8.134}, "sites": [["Mg", "4c", 0.0357, 0.25, 0.1712], ["Mg", "4c", 0.1487, 0.25, 0.5569], ["Pt", "4c", 0.2504, 0.25, 0.8674]], "relaxed_in": "r²SCAN", "starting_structure": "a calculated one from the Open Quantum Materials Database"}, "values": {"filled_shells": {"Pt 5d": {"electrons_per_atom": 9.6, "centre_eV": -3.28, "lower_mark_eV": -4.1, "upper_mark_eV": -2.4}}, "states_at_the_fermi_level_per_eV_per_atom": 0.3, "mean_states_per_eV_per_atom_in_ranges_from_the_fermi_level": {"−1.5 to 0 eV": 0.28, "−0.3 to 0 eV": 0.33, "0 to 0.3 eV": 0.29, "0 to 1.5 eV": 0.32}, "shares_at_the_fermi_level_percent": {"Pt 5d": 14, "the rest": 86}, "states_at_the_fermi_level_per_eV_per_atom_of_its_element": {"Pt 5d": 0.13}}, "ground_state": {"method": "r²SCAN", "program": "our DFT code", "energy_above_hull_meV_per_atom": 26, "magnetic_order": "none"}, "notes_on_the_results": {"notes": ["Within 1.5 eV of the Fermi level the density of states, per eV and atom and averaged over about 0.1 eV, is highest (0.37) at the lower end of that range. Within 1.5 eV of the Fermi level it is lowest (0.22) at −0.70 eV.", "The rest of the states lies in shells that aren't named, such as most elements' outer s, or in no orbital, as between the atoms. At the Fermi level it is so large that the named shells are a poor description. Most metals' empty p shells aren't projected on, so their neighbours' counts and shares take in part of that weight.", "The remaining notes are on the crystal's structure and ground state.", "The crystal lies 26 meV per atom above another structure of this formula, one from the Materials Project in space group I4/mcm."]}, "run_times": {"this_property": ["Our DFT code, r²SCAN single point with density of states (12 atoms, 270 k-points, 1,280-point k-mesh for the density of states): 14 s on 16 vCPUs (AMD EPYC)."]}}